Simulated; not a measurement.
{"formula": "Pd3PtAu2", "space_group": "P4/mmm", "property": "a calculation that gave no result", "of": {"calculation": "magnetocrystalline anisotropy", "settings": {"functional": "r2SCAN", "self-consistent": false}}, "method": {"name": "magnetocrystalline anisotropy, for the crystal as relaxed in r²SCAN", "program": "dft"}, "notes": ["The remaining notes are on the crystal's structure and ground state.", "The magnetic orders were compared without spin–orbit coupling, which is strong on Pt, and can change which is lowest."], "caution": "The crystal's structure or ground state is in some doubt; see the notes after the results.", "structure": {"cell": {"a": 2.818, "c": 11.944}, "sites": [["Pd", "1a", 0, 0, 0], ["Pd", "2g", 0, 0, 0.34], ["Pt", "1d", 0.5, 0.5, 0.5], ["Au", "2h", 0.5, 0.5, 0.1694]], "relaxed_in": "r²SCAN", "starting_structure": "a calculated one from the Alexandria database"}, "ground_state": {"method": "r²SCAN", "program": "dft", "energy_above_hull_meV_per_atom": 22, "magnetic_order": "ferromagnetic", "kind_of_order_is_decided_in_this_method": false}, "notes_on_the_results": {"notes": ["The anisotropy is not settled, since spin–orbit coupling cants the spins or mixes the levels too strongly for second variation to hold. Second variation gives K = −0.231 MJ/m³, which isn't given as a value. Spin–orbit coupling is added to the collinear state by second variation. In r²SCAN the spin moments within atomic spheres are Pd2 0.28, Pt 0.39 μB. The net spin moment gives μ₀M = 0.12 T. The magnetic atoms are taken to be those of Pd2 and Pt. The finest k-mesh has 10,800 points, with 63 empty bands and a smearing of 0.1 eV.", "The remaining notes are on the crystal's structure and ground state.", "The magnetic order is undecided, since the lowest states are too close to rank with confidence. DFT often gives a metal weak moments that the real one lacks, so this one's may not be real.", "Spin–orbit coupling takes the ground state's density of states at the Fermi level from 0.73 to 0.89 per eV per atom. So large a change may come from a sharp peak, and is then unreliable.", "Spin–orbit coupling takes the ground state's largest spin moment from 0.37 to 0.24 μB."]}, "run_times": {"this_calculation": ["r²SCAN single point with force-theorem magnetic anisotropy (6 atoms, 400 k-points, spin-polarised): 67 s on 4 vCPUs (AMD EPYC).", "r²SCAN single point with force-theorem magnetic anisotropy, 2 runs (6 atoms, 400 k-points, spin-polarised): 49 s (3,200-point k-mesh for the non-self-consistent bands) and 1.9 min (10,800-point k-mesh for the non-self-consistent bands) on 16 vCPUs (AMD EPYC).", "pymatgen, Ewald sums of magnetic dipoles: 1 s on 4 vCPUs (Intel Xeon).", "Together these used 47 vCPU-minutes."]}}